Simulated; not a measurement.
{"formula": "Zr3PdPt2In2Al", "space_group": "Amm2", "property": "orbital make-up of the electronic states", "method": {"name": "r²SCAN, with Löwdin's projections of the states", "program": "our DFT code", "known_error": "In our tests on 61 crystals, our DFT code and VASP agreed within 0.05 eV on a centre and 1 point on a share nine times in ten, but another choice of orbitals often changes a share by 10 to 60% of itself, and typically moves a centre by 0.1 eV, or by 0.3 for an early metal's d and 0.7 for a metal's p."}, "notes": ["Our DFT code projects the states on free atoms' orbitals, made orthogonal by Löwdin's method, and our own script averages over energy, so counts and shares are approximate.", "A shell's centre is the mean energy of the middle 80% of its filled states, over all its element's atoms, and its marks are the means around their 10% and 90% points. Its count includes its share of the bonds, so a formally empty shell has one too.", "Energies are from the Fermi level, and states are counted down to −12 eV, or −17 for Zr 4d, In 5s, In 5p and Al 3p. A shell may have gaps between its marks, so its centre is a mean and needn't be a level. Weight in a distant band can pull a mark far out, and the centre too.", "Densities of states are of both spins, and are converged to about 5%, except beside narrow peaks and in dips. Those at the Fermi level are averaged over about 0.1 eV, so beside a steep edge they take in its tail.", "The rest of the states lies in shells that aren't named, such as most elements' outer s, or in no orbital, as between the atoms. Most metals' empty p shells aren't projected on, so their neighbours' counts and shares take in part of that weight.", "These states are calculated without spin–orbit coupling, which would split In 5p and Pt 5d."], "values": {"filled_shells": {"Zr 4d": {"electrons_per_atom": 2.9, "centre_eV": -2.71, "lower_mark_eV": -5.8, "upper_mark_eV": -0.5}, "Pd 4d": {"electrons_per_atom": 9.2, "centre_eV": -4.18, "lower_mark_eV": -5.4, "upper_mark_eV": -2.8}, "Pt 5d": {"electrons_per_atom": 8.9, "centre_eV": -4.21, "lower_mark_eV": -5.2, "upper_mark_eV": -2.7}, "In 5s": {"electrons_per_atom": 1.1, "centre_eV": -6.51, "lower_mark_eV": -8.6, "upper_mark_eV": -2.4}, "In 5p": {"electrons_per_atom": 2.4, "centre_eV": -3.11, "lower_mark_eV": -6.5, "upper_mark_eV": -0.7}, "Al 3p": {"electrons_per_atom": 2.3, "centre_eV": -3.36, "lower_mark_eV": -6.4, "upper_mark_eV": -0.8}}, "states_at_the_fermi_level_per_eV_per_atom": 0.26, "mean_states_per_eV_per_atom_in_ranges_from_the_fermi_level": {"−1.5 to 0 eV": 0.54, "−0.3 to 0 eV": 0.25, "0 to 0.3 eV": 0.35, "0 to 1.5 eV": 0.72}, "shares_at_the_fermi_level_percent": {"Zr 4d": 57, "Pt 5d": 12, "In 5p": 10, "Al 3p": 4, "Pd 4d": 3, "In 5s": 1, "the rest": 12}, "states_at_the_fermi_level_per_eV_per_atom_of_its_element": {"Zr 4d": 0.44, "Pd 4d": 0.068, "Pt 5d": 0.14, "In 5s": 0.016, "In 5p": 0.11, "Al 3p": 0.1}}, "structure": {"cell": {"a": 3.636, "b": 12.841, "c": 7.293}, "sites": [["Zr", "2a", 0, 0, 0], ["Zr", "4d", 0, 0.1982, 0.3807], ["Pd", "2a", 0, 0, 0.5659], ["Pt", "4e", 0.5, 0.1611, 0.0997], ["In", "4e", 0.5, 0.1307, 0.7192], ["Al", "2b", 0.5, 0, 0.3267]], "relaxed_in": "r²SCAN", "starting_structure": "a calculated one from the Open Quantum Materials Database"}, "ground_state": {"method": "r²SCAN", "program": "our DFT code", "energy_above_hull_meV_per_atom": 0, "magnetic_order": "none"}, "notes_on_the_results": {"notes": ["Within 1.5 eV of the Fermi level the density of states, per eV and atom and averaged over about 0.1 eV, is highest (1.14) at +0.75 eV. Within 1.5 eV of the Fermi level it is lowest (0.24) at −0.15 eV."]}, "run_times": {"this_property": ["Our DFT code, r²SCAN single point with density of states (9 atoms, 360 k-points, 2,178-point k-mesh for the density of states): 49 s on 16 vCPUs (AMD EPYC)."]}}